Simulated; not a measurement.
{"material": "amorphous Sr₀.₆Hf₀.₄O₁.₄ on 4H-SiC", "family": "amorphous insulators on GaN and silicon carbide", "design": {"channel": "4H-SiC", "host": "Sr", "guest": "Hf", "share": 0.4, "nitrogen": 0}, "what": "one periodic stack of amorphous Sr₀.₆Hf₀.₄O₁.₄ and 4H-SiC(0001), with two interfaces", "formula": "Hf16Sr24C120H24O68Si120", "method": "Quenched from the melt with the learned potential PET-MAD, and partly relaxed in r²SCAN with the channel's inner planes held. The barriers use this stack's line-up, HSE06 edges for the channel, and dielectric-dependent PBE0 edges for the vibrating glass. The channel is two mirrored halves, whose backs are capped with hydrogen and face each other across a gap.", "check_against_measurements": {"summary": "Barriers for holes were compared with 18 photoemission values from three groups, mostly of simple oxides on GaN. A change of insulator within one group's values was 0.63 eV off, against 1.03 eV for predicting no change, but among the metal oxides alone it was hardly better than predicting no change. Barriers for electrons failed the same check (1.6 eV off, no better than no change), and oxynitrides, the interface's own dipole and the other properties are unchecked.", "properties": {"barrier for holes": {"bar": "missed, with an error in a change of 0.63 eV, where 0.5 was allowed and predicting no change gives 1.03", "least_change_taken_as_resolved": "0.65 eV"}}, "failed": {"barrier for electrons": "an error in a change of 1.63 eV, against a bar of 0.50 and 1.60 for predicting no change"}}, "known_limit": "Against 12 measured cases on GaN and SiC, ten of this method's conduction edges were within about 0.8 eV, as often high as low. MgO's was about 3 eV too low, and that of an oxide of Al and Ti 1.5 eV too high. So a change in the barrier for electrons between insulators was no better than predicting none.", "caveats": ["By our own rule, a cell is partly crystallised if its cations' strongest Bragg peak is over half a perfect crystal's. Glassy ones have 0.15 to 0.4 of it, and some lie between.", "The hybrid's gaps of these glasses can miss those of real films by about 2 eV either way. Silica's is 9.9 eV against a measured 8.9 (Afanas'ev and Stesmans, 2000), and MgO's barriers on GaN are 2.3 eV for holes and 0.1 for electrons, against a measured 1.2 and 2.8 (Supardan and colleagues, 2019)."], "quench_ps": 13.8, "partly_crystallised": false, "strongest_bragg_peak_of_the_cations": 0.293, "barriers_ev": {"electrons": -0.446, "holes": 2.88}, "r2scan_gap_at_one_k_point_ev": 1.671, "largest_force_left_ev_angstrom": 0.06, "structure_from_learned_potential": {"lattice_angstrom": [[9.228, 5.328, 0.0], [-9.228, 5.328, 0.0], [0.0, 0.0, 48.015]], "sites_fractional": [["Si", 0.0002, 0.5026, 0.5723], ["Si", 0.1679, 0.8367, 0.5729], ["Si", 0.0071, 0.0042, 0.5678], ["Si", 0.1611, 0.331, 0.5733], ["Si", 0.3306, 0.6642, 0.5715], ["Si", 0.3366, 0.1719, 0.5718], ["Si", 0.5036, 0.5007, 0.571], ["Si", 0.6587, 0.829, 0.566], ["Si", 0.4998, 0.0007, 0.5702], ["Si", 0.6719, 0.3351, 0.5722], ["Si", 0.835, 0.6819, 0.5715], ["Si", 0.8302, 0.1528, 0.5719], ["C", 0.1672, 0.6684, 0.5588], ["C", 0.3336, 0.0024, 0.5585], ["C", 0.1711, 0.1725, 0.5574], ["C", 0.3318, 0.4985, 0.5591], ["C", 0.4928, 0.8318, 0.5563], ["C", 0.5045, 0.3342, 0.5581], ["C", 0.6657, 0.6662, 0.5562], ["C", 0.8332, 0.9947, 0.5562], ["C", 0.6693, 0.166, 0.5586], ["C", 0.8345, 0.5076, 0.5596], ["C", 0.0045, 0.836, 0.5571], ["C", 0.9943, 0.3296, 0.5593], ["Si", 0.1669, 0.6671, 0.519], ["Si", 0.333, 0.0003, 0.5189], ["Si", 0.1682, 0.1686, 0.5184], ["Si", 0.3325, 0.4994, 0.5191], ["Si", 0.4975, 0.8326, 0.5176], ["Si", 0.5008, 0.3332, 0.5188], ["Si", 0.6667, 0.6658, 0.5176], ["Si", 0.8337, 0.9999, 0.5175], ["Si", 0.6675, 0.1671, 0.5188], ["Si", 0.8334, 0.5016, 0.5193], ["Si", 0.0009, 0.8331, 0.5182], ["Si", 0.9987, 0.3325, 0.5193], ["C", 0.1667, 0.5, 0.5053], ["C", 0.3333, 0.8333, 0.5053], ["C", 0.1667, 1.0, 0.5053], ["C", 0.3333, 0.3333, 0.5053], ["C", 0.5, 0.6667, 0.5053], ["C", 0.5, 0.1667, 0.5053], ["C", 0.6667, 0.5, 0.5053], ["C", 0.8333, 0.8333, 0.5053], ["C", 0.6667, 1.0, 0.5053], ["C", 0.8333, 0.3333, 0.5053], ["C", 0.0, 0.6667, 0.5053], ["C", 0.0, 0.1667, 0.5053], ["Si", 0.1667, 0.5, 0.4659], ["Si", 0.3333, 0.8333, 0.4659], ["Si", 0.1667, 1.0, 0.4659], ["Si", 0.3333, 0.3333, 0.4659], ["Si", 0.5, 0.6667, 0.4659], ["Si", 0.5, 0.1667, 0.4659], ["Si", 0.6667, 0.5, 0.4659], ["Si", 0.8333, 0.8333, 0.4659], ["Si", 0.6667, 1.0, 0.4659], ["Si", 0.8333, 0.3333, 0.4659], ["Si", 0.0, 0.6667, 0.4659], ["Si", 0.0, 0.1667, 0.4659], ["C", 0.1667, 0.6667, 0.4527], ["C", 0.3333, 0.0, 0.4527], ["C", 0.1667, 0.1667, 0.4527], ["C", 0.3333, 0.5, 0.4527], ["C", 0.5, 0.8333, 0.4527], ["C", 0.5, 0.3333, 0.4527], ["C", 0.6667, 0.6667, 0.4527], ["C", 0.8333, 0.0, 0.4527], ["C", 0.6667, 0.1667, 0.4527], ["C", 0.8333, 0.5, 0.4527], ["C", 0.0, 0.8333, 0.4527], ["C", 0.0, 0.3333, 0.4527], ["Si", 0.1667, 0.6667, 0.4134], ["Si", 0.3333, 0.0, 0.4134], ["Si", 0.1667, 0.1667, 0.4134], ["Si", 0.3333, 0.5, 0.4134], ["Si", 0.5, 0.8333, 0.4134], ["Si", 0.5, 0.3333, 0.4134], ["Si", 0.6667, 0.6667, 0.4134], ["Si", 0.8333, 0.0, 0.4134], ["Si", 0.6667, 0.1667, 0.4134], ["Si", 0.8333, 0.5, 0.4134], ["Si", 0.0, 0.8333, 0.4134], ["Si", 0.0, 0.3333, 0.4134], ["C", 1.0, 0.5, 0.4004], ["C", 0.1667, 0.8333, 0.4004], ["C", 0.0, 0.0, 0.4004], ["C", 0.1667, 0.3333, 0.4004], ["C", 0.3333, 0.6667, 0.4004], ["C", 0.3333, 0.1667, 0.4004], ["C", 0.5, 0.5, 0.4004], ["C", 0.6667, 0.8333, 0.4004], ["C", 0.5, 1.0, 0.4004], ["C", 0.6667, 0.3333, 0.4004], ["C", 0.8333, 0.6667, 0.4004], ["C", 0.8333, 0.1667, 0.4004], ["Si", 1.0, 0.5, 0.361], ["Si", 0.1667, 0.8333, 0.361], ["Si", 0.0, 0.0, 0.361], ["Si", 0.1667, 0.3333, 0.361], ["Si", 0.3333, 0.6667, 0.361], ["Si", 0.3333, 0.1667, 0.361], ["Si", 0.5, 0.5, 0.361], ["Si", 0.6667, 0.8333, 0.361], ["Si", 0.5, 1.0, 0.361], ["Si", 0.6667, 0.3333, 0.361], ["Si", 0.8333, 0.6667, 0.361], ["Si", 0.8333, 0.1667, 0.361], ["C", 0.1667, 0.6667, 0.3479], ["C", 0.3333, 0.0, 0.3479], ["C", 0.1667, 0.1667, 0.3479], ["C", 0.3333, 0.5, 0.3479], ["C", 0.5, 0.8333, 0.3479], ["C", 0.5, 0.3333, 0.3479], ["C", 0.6667, 0.6667, 0.3479], ["C", 0.8333, 0.0, 0.3479], ["C", 0.6667, 0.1667, 0.3479], ["C", 0.8333, 0.5, 0.3479], ["C", 0.0, 0.8333, 0.3479], ["C", 0.0, 0.3333, 0.3479], ["H", 0.1667, 0.6667, 0.3256], ["H", 0.3333, 0.0, 0.3256], ["H", 0.1667, 0.1667, 0.3256], ["H", 0.3333, 0.5, 0.3256], ["H", 0.5, 0.8333, 0.3256], ["H", 0.5, 0.3333, 0.3256], ["H", 0.6667, 0.6667, 0.3256], ["H", 0.8333, 0.0, 0.3256], ["H", 0.6667, 0.1667, 0.3256], ["H", 0.8333, 0.5, 0.3256], ["H", 0.0, 0.8333, 0.3256], ["H", 0.0, 0.3333, 0.3256], ["Si", 0.9982, 0.5047, 0.0014], ["Si", 0.1613, 0.8293, 0.9986], ["Si", 0.0019, 0.0059, 0.998], ["Si", 0.1647, 0.3403, 0.0034], ["Si", 0.335, 0.6681, 0.9984], ["Si", 0.3334, 0.1657, 0.9991], ["Si", 0.4918, 0.4953, 0.0015], ["Si", 0.6685, 0.8392, 0.9992], ["Si", 0.5078, 0.0059, 0.9983], ["Si", 0.6675, 0.3389, 0.9977], ["Si", 0.8365, 0.6703, 0.9989], ["Si", 0.8367, 0.1718, 0.0023], ["C", 0.1679, 0.6683, 0.013], ["C", 0.3337, 0.9987, 0.0108], ["C", 0.1686, 0.1708, 0.0127], ["C", 0.3328, 0.5041, 0.0147], ["C", 0.5016, 0.8369, 0.0123], ["C", 0.4986, 0.3317, 0.013], ["C", 0.6652, 0.6674, 0.0111], ["C", 0.835, 0.0025, 0.0132], ["C", 0.6684, 0.1719, 0.0128], ["C", 0.832, 0.5037, 0.0132], ["C", 0.0001, 0.8376, 0.0124], ["C", 0.9986, 0.3384, 0.0149], ["Si", 0.1672, 0.6673, 0.0522], ["Si", 0.3335, 0.9995, 0.0515], ["Si", 0.1672, 0.1668, 0.0522], ["Si", 0.3335, 0.5012, 0.0532], ["Si", 0.5003, 0.8341, 0.0518], ["Si", 0.4997, 0.3325, 0.0522], ["Si", 0.6667, 0.6671, 0.0517], ["Si", 0.8335, 0.9998, 0.0524], ["Si", 0.6664, 0.1675, 0.0521], ["Si", 0.8328, 0.5006, 0.0523], ["Si", 0.0, 0.8341, 0.0518], ["Si", 0.9995, 0.3344, 0.0535], ["C", 0.1667, 0.5, 0.0654], ["C", 0.3333, 0.8333, 0.0654], ["C", 0.1667, 1.0, 0.0654], ["C", 0.3333, 0.3333, 0.0654], ["C", 0.5, 0.6667, 0.0654], ["C", 0.5, 0.1667, 0.0654], ["C", 0.6667, 0.5, 0.0654], ["C", 0.8333, 0.8333, 0.0654], ["C", 0.6667, 1.0, 0.0654], ["C", 0.8333, 0.3333, 0.0654], ["C", 0.0, 0.6667, 0.0654], ["C", 0.0, 0.1667, 0.0654], ["Si", 0.1667, 0.5, 0.1049], ["Si", 0.3333, 0.8333, 0.1049], ["Si", 0.1667, 1.0, 0.1049], ["Si", 0.3333, 0.3333, 0.1049], ["Si", 0.5, 0.6667, 0.1049], ["Si", 0.5, 0.1667, 0.1049], ["Si", 0.6667, 0.5, 0.1049], ["Si", 0.8333, 0.8333, 0.1049], ["Si", 0.6667, 1.0, 0.1049], ["Si", 0.8333, 0.3333, 0.1049], ["Si", 0.0, 0.6667, 0.1049], ["Si", 0.0, 0.1667, 0.1049], ["C", 0.1667, 0.6667, 0.118], ["C", 0.3333, 0.0, 0.118], ["C", 0.1667, 0.1667, 0.118], ["C", 0.3333, 0.5, 0.118], ["C", 0.5, 0.8333, 0.118], ["C", 0.5, 0.3333, 0.118], ["C", 0.6667, 0.6667, 0.118], ["C", 0.8333, 0.0, 0.118], ["C", 0.6667, 0.1667, 0.118], ["C", 0.8333, 0.5, 0.118], ["C", 0.0, 0.8333, 0.118], ["C", 0.0, 0.3333, 0.118], ["Si", 0.1667, 0.6667, 0.1573], ["Si", 0.3333, 0.0, 0.1573], ["Si", 0.1667, 0.1667, 0.1573], ["Si", 0.3333, 0.5, 0.1573], ["Si", 0.5, 0.8333, 0.1573], ["Si", 0.5, 0.3333, 0.1573], ["Si", 0.6667, 0.6667, 0.1573], ["Si", 0.8333, 0.0, 0.1573], ["Si", 0.6667, 0.1667, 0.1573], ["Si", 0.8333, 0.5, 0.1573], ["Si", 0.0, 0.8333, 0.1573], ["Si", 0.0, 0.3333, 0.1573], ["C", 1.0, 0.5, 0.1703], ["C", 0.1667, 0.8333, 0.1703], ["C", 0.0, 0.0, 0.1703], ["C", 0.1667, 0.3333, 0.1703], ["C", 0.3333, 0.6667, 0.1703], ["C", 0.3333, 0.1667, 0.1703], ["C", 0.5, 0.5, 0.1703], ["C", 0.6667, 0.8333, 0.1703], ["C", 0.5, 1.0, 0.1703], ["C", 0.6667, 0.3333, 0.1703], ["C", 0.8333, 0.6667, 0.1703], ["C", 0.8333, 0.1667, 0.1703], ["Si", 1.0, 0.5, 0.2098], ["Si", 0.1667, 0.8333, 0.2098], ["Si", 0.0, 0.0, 0.2098], ["Si", 0.1667, 0.3333, 0.2098], ["Si", 0.3333, 0.6667, 0.2098], ["Si", 0.3333, 0.1667, 0.2098], ["Si", 0.5, 0.5, 0.2098], ["Si", 0.6667, 0.8333, 0.2098], ["Si", 0.5, 1.0, 0.2098], ["Si", 0.6667, 0.3333, 0.2098], ["Si", 0.8333, 0.6667, 0.2098], ["Si", 0.8333, 0.1667, 0.2098], ["C", 0.1667, 0.6667, 0.2229], ["C", 0.3333, 0.0, 0.2229], ["C", 0.1667, 0.1667, 0.2229], ["C", 0.3333, 0.5, 0.2229], ["C", 0.5, 0.8333, 0.2229], ["C", 0.5, 0.3333, 0.2229], ["C", 0.6667, 0.6667, 0.2229], ["C", 0.8333, 0.0, 0.2229], ["C", 0.6667, 0.1667, 0.2229], ["C", 0.8333, 0.5, 0.2229], ["C", 0.0, 0.8333, 0.2229], ["C", 0.0, 0.3333, 0.2229], ["H", 0.1667, 0.6667, 0.2452], ["H", 0.3333, 0.0, 0.2452], ["H", 0.1667, 0.1667, 0.2452], ["H", 0.3333, 0.5, 0.2452], ["H", 0.5, 0.8333, 0.2452], ["H", 0.5, 0.3333, 0.2452], ["H", 0.6667, 0.6667, 0.2452], ["H", 0.8333, 0.0, 0.2452], ["H", 0.6667, 0.1667, 0.2452], ["H", 0.8333, 0.5, 0.2452], ["H", 0.0, 0.8333, 0.2452], ["H", 0.0, 0.3333, 0.2452], ["Hf", 0.8121, 0.7319, 0.7611], ["Sr", 0.7072, 0.5312, 0.6357], ["O", 0.5587, 0.9686, 0.9111], ["O", 0.1654, 0.8443, 0.6068], ["O", 0.8068, 0.9769, 0.9072], ["Hf", 0.367, 0.2819, 0.7001], ["O", 0.0689, 0.5346, 0.9151], ["O", 0.1417, 0.8068, 0.9649], ["O", 0.3118, 0.5286, 0.8101], ["Sr", 0.1643, 0.0258, 0.6367], ["O", 0.6644, 0.3473, 0.9645], ["O", 0.7291, 0.5451, 0.7787], ["O", 0.685, 0.3319, 0.6064], ["Sr", 0.0359, 0.9928, 0.9187], ["Sr", 0.0754, 0.2233, 0.7559], ["O", 0.8334, 0.7293, 0.6051], ["O", 0.1573, 0.1498, 0.7101], ["O", 0.0223, 0.4681, 0.8433], ["O", 0.169, 0.296, 0.8563], ["Sr", 0.3343, 0.8308, 0.935], ["O", 0.4159, 0.3712, 0.913], ["O", 0.6774, 0.1132, 0.6694], ["O", 0.3406, 0.1782, 0.6057], ["Sr", 0.1212, 0.6731, 0.6428], ["O", 0.4199, 0.822, 0.8604], ["O", 0.0089, 0.0203, 0.9646], ["O", 0.991, 0.5044, 0.9669], ["O", 0.0067, 0.511, 0.6059], ["Sr", 0.3939, 0.2828, 0.8452], ["Hf", 0.1723, 0.9796, 0.7953], ["Sr", 0.308, 0.4986, 0.8887], ["Sr", 0.6389, 0.6395, 0.9376], ["O", 0.3398, 0.6641, 0.9651], ["Hf", 0.0031, 0.3583, 0.9409], ["O", 0.0293, 0.3658, 0.7149], ["Sr", 0.9147, 0.1157, 0.6943], ["O", 0.8384, 0.0223, 0.7414], ["O", 0.1484, 0.3253, 0.607], ["Hf", 0.5068, 0.9974, 0.6922], ["O", 0.1504, 0.6772, 0.7027], ["Hf", 0.483, 0.0352, 0.8436], ["O", 0.8144, 0.2397, 0.9199], ["Hf", 0.9839, 0.6575, 0.9351], ["O", 0.4381, 0.123, 0.8733], ["O", 0.8242, 0.6371, 0.9071], ["Hf", 0.7512, 0.6677, 0.8684], ["O", 0.5646, 0.9316, 0.7846], ["Hf", 0.2962, 0.3142, 0.9461], ["O", 0.4769, 0.3529, 0.734], ["Hf", 0.6155, 0.8769, 0.8786], ["Sr", 0.7873, 0.4557, 0.8217], ["O", 0.0121, 0.0107, 0.6018], ["O", 0.9811, 0.2305, 0.8002], ["O", 0.2673, 0.917, 0.8239], ["O", 0.6784, 0.8559, 0.9647], ["Hf", 0.7158, 0.0282, 0.9394], ["Sr", 0.142, 0.8993, 0.7173], ["Sr", 0.5602, 0.229, 0.9223], ["Sr", 0.5075, 0.1717, 0.6378], ["O", 0.5056, 0.9946, 0.6047], ["O", 0.6865, 0.0656, 0.8523], ["Hf", 0.6296, 0.9268, 0.7464], ["Sr", 0.3418, 0.449, 0.6363], ["O", 0.532, 0.0171, 0.964], ["O", 0.7541, 0.8465, 0.8528], ["Sr", 0.9156, 0.2241, 0.8772], ["O", 0.9141, 0.6898, 0.8461], ["O", 0.5085, 0.8238, 0.7111], ["O", 0.3295, 0.1657, 0.9639], ["Sr", 0.3162, 0.7401, 0.7901], ["O", 0.5946, 0.0852, 0.7304], ["O", 0.4848, 0.3649, 0.6646], ["O", 0.6282, 0.7272, 0.7524], ["O", 0.3856, 0.8686, 0.6582], ["O", 0.3368, 0.6686, 0.6076], ["O", 0.3747, 0.0873, 0.6911], ["O", 0.156, 0.3553, 0.9693], ["Sr", 0.7887, 0.9908, 0.8121], ["O", 0.8538, 0.1839, 0.9681], ["Sr", 0.6013, 0.6703, 0.6974], ["O", 0.1206, 0.2844, 0.9187], ["Hf", 0.2201, 0.5431, 0.7142], ["O", 0.5505, 0.2025, 0.8166], ["O", 0.8785, 0.7172, 0.7241], ["Sr", 0.1301, 0.723, 0.8647], ["O", 0.6254, 0.7831, 0.6509], ["O", 0.8827, 0.5044, 0.6621], ["O", 0.8199, 0.1051, 0.6057], ["O", 0.1186, 0.8192, 0.9107], ["Hf", 0.8251, 0.9133, 0.6224], ["Sr", 0.5006, 0.1754, 0.7667], ["O", 0.5639, 0.6785, 0.8918], ["Sr", 0.453, 0.4894, 0.7744], ["O", 0.2704, 0.1898, 0.7912], ["Hf", 0.1246, 0.3825, 0.8245], ["O", 0.6373, 0.8242, 0.5997], ["O", 0.9605, 0.897, 0.7853], ["O", 0.8469, 0.6728, 0.9647], ["O", 0.3393, 0.4759, 0.6923], ["O", 0.5197, 0.5074, 0.6043], ["O", 0.6172, 0.4912, 0.8494], ["Hf", 0.4948, 0.8336, 0.6283], ["O", 0.2497, 0.9287, 0.7636], ["Sr", 0.8789, 0.309, 0.634], ["Sr", 0.8835, 0.4934, 0.709], ["O", 0.4585, 0.4728, 0.9678], ["O", 0.9339, 0.9719, 0.6575], ["O", 0.275, 0.5533, 0.7527]]}, "structure_after_r2scan": {"lattice_angstrom": [[9.228, 5.328, 0.0], [-9.228, 5.328, 0.0], [0.0, 0.0, 48.015]], "sites_fractional": [["Si", 0.9984, 0.501, 0.5719], ["Si", 0.1676, 0.833, 0.5726], ["Si", 0.0073, 0.0022, 0.5681], ["Si", 0.1602, 0.33, 0.5734], ["Si", 0.3304, 0.661, 0.5711], ["Si", 0.3365, 0.1703, 0.5724], ["Si", 0.5062, 0.4991, 0.571], ["Si", 0.6594, 0.8273, 0.5656], ["Si", 0.4994, 0.9978, 0.5701], ["Si", 0.6711, 0.3307, 0.5719], ["Si", 0.835, 0.6791, 0.5708], ["Si", 0.8287, 0.1492, 0.5716], ["C", 0.167, 0.6656, 0.5586], ["C", 0.3334, 0.0008, 0.5589], ["C", 0.171, 0.1712, 0.5579], ["C", 0.3328, 0.496, 0.5594], ["C", 0.493, 0.8297, 0.5564], ["C", 0.5039, 0.3314, 0.5583], ["C", 0.6659, 0.6646, 0.5559], ["C", 0.8339, 0.9928, 0.556], ["C", 0.6683, 0.1626, 0.5583], ["C", 0.8329, 0.5048, 0.5593], ["C", 0.0049, 0.8344, 0.5571], ["C", 0.9937, 0.3281, 0.5594], ["Si", 0.1669, 0.6667, 0.5189], ["Si", 0.333, 0.0003, 0.519], ["Si", 0.1683, 0.1684, 0.5186], ["Si", 0.3327, 0.4988, 0.5191], ["Si", 0.4974, 0.8322, 0.5175], ["Si", 0.5006, 0.3326, 0.5188], ["Si", 0.6667, 0.6655, 0.5174], ["Si", 0.8339, 0.9994, 0.5174], ["Si", 0.6672, 0.1663, 0.5186], ["Si", 0.8329, 0.5012, 0.5191], ["Si", 0.001, 0.833, 0.5181], ["Si", 0.9985, 0.332, 0.5193], ["C", 0.1667, 0.5, 0.5053], ["C", 0.3333, 0.8333, 0.5053], ["C", 0.1667, 1.0, 0.5053], ["C", 0.3333, 0.3333, 0.5053], ["C", 0.5, 0.6667, 0.5053], ["C", 0.5, 0.1667, 0.5053], ["C", 0.6667, 0.5, 0.5053], ["C", 0.8333, 0.8333, 0.5053], ["C", 0.6667, 1.0, 0.5053], ["C", 0.8333, 0.3333, 0.5053], ["C", 0.0, 0.6667, 0.5053], ["C", 0.0, 0.1667, 0.5053], ["Si", 0.1667, 0.5, 0.4659], ["Si", 0.3333, 0.8333, 0.4659], ["Si", 0.1667, 1.0, 0.4659], ["Si", 0.3333, 0.3333, 0.4659], ["Si", 0.5, 0.6667, 0.4659], ["Si", 0.5, 0.1667, 0.4659], ["Si", 0.6667, 0.5, 0.4659], ["Si", 0.8333, 0.8333, 0.4659], ["Si", 0.6667, 1.0, 0.4659], ["Si", 0.8333, 0.3333, 0.4659], ["Si", 0.0, 0.6667, 0.4659], ["Si", 0.0, 0.1667, 0.4659], ["C", 0.1667, 0.6667, 0.4527], ["C", 0.3333, 0.0, 0.4527], ["C", 0.1667, 0.1667, 0.4527], ["C", 0.3333, 0.5, 0.4527], ["C", 0.5, 0.8333, 0.4527], ["C", 0.5, 0.3333, 0.4527], ["C", 0.6667, 0.6667, 0.4527], ["C", 0.8333, 0.0, 0.4527], ["C", 0.6667, 0.1667, 0.4527], ["C", 0.8333, 0.5, 0.4527], ["C", 0.0, 0.8333, 0.4527], ["C", 0.0, 0.3333, 0.4527], ["Si", 0.1667, 0.6667, 0.4134], ["Si", 0.3333, 0.0, 0.4134], ["Si", 0.1667, 0.1667, 0.4134], ["Si", 0.3333, 0.5, 0.4134], ["Si", 0.5, 0.8333, 0.4134], ["Si", 0.5, 0.3333, 0.4134], ["Si", 0.6667, 0.6667, 0.4134], ["Si", 0.8333, 0.0, 0.4134], ["Si", 0.6667, 0.1667, 0.4134], ["Si", 0.8333, 0.5, 0.4134], ["Si", 0.0, 0.8333, 0.4134], ["Si", 0.0, 0.3333, 0.4134], ["C", 1.0, 0.5, 0.4004], ["C", 0.1667, 0.8333, 0.4004], ["C", 0.0, 0.0, 0.4004], ["C", 0.1667, 0.3333, 0.4004], ["C", 0.3333, 0.6667, 0.4004], ["C", 0.3333, 0.1667, 0.4004], ["C", 0.5, 0.5, 0.4004], ["C", 0.6667, 0.8333, 0.4004], ["C", 0.5, 1.0, 0.4004], ["C", 0.6667, 0.3333, 0.4004], ["C", 0.8333, 0.6667, 0.4004], ["C", 0.8333, 0.1667, 0.4004], ["Si", 1.0, 0.5, 0.361], ["Si", 0.1667, 0.8333, 0.361], ["Si", 0.0, 0.0, 0.361], ["Si", 0.1667, 0.3333, 0.361], ["Si", 0.3333, 0.6667, 0.361], ["Si", 0.3333, 0.1667, 0.361], ["Si", 0.5, 0.5, 0.361], ["Si", 0.6667, 0.8333, 0.361], ["Si", 0.5, 1.0, 0.361], ["Si", 0.6667, 0.3333, 0.361], ["Si", 0.8333, 0.6667, 0.361], ["Si", 0.8333, 0.1667, 0.361], ["C", 0.1667, 0.6667, 0.3479], ["C", 0.3333, 0.0, 0.3479], ["C", 0.1667, 0.1667, 0.3479], ["C", 0.3333, 0.5, 0.3479], ["C", 0.5, 0.8333, 0.3479], ["C", 0.5, 0.3333, 0.3479], ["C", 0.6667, 0.6667, 0.3479], ["C", 0.8333, 0.0, 0.3479], ["C", 0.6667, 0.1667, 0.3479], ["C", 0.8333, 0.5, 0.3479], ["C", 0.0, 0.8333, 0.3479], ["C", 0.0, 0.3333, 0.3479], ["H", 0.1667, 0.6667, 0.3256], ["H", 0.3333, 0.0, 0.3256], ["H", 0.1667, 0.1667, 0.3256], ["H", 0.3333, 0.5, 0.3256], ["H", 0.5, 0.8333, 0.3256], ["H", 0.5, 0.3333, 0.3256], ["H", 0.6667, 0.6667, 0.3256], ["H", 0.8333, 0.0, 0.3256], ["H", 0.6667, 0.1667, 0.3256], ["H", 0.8333, 0.5, 0.3256], ["H", 0.0, 0.8333, 0.3256], ["H", 0.0, 0.3333, 0.3256], ["Si", 0.9969, 0.5024, 0.0016], ["Si", 0.1581, 0.8256, 0.9989], ["Si", 0.0087, 0.0105, 0.9978], ["Si", 0.1627, 0.3416, 0.0033], ["Si", 0.3356, 0.6677, 0.9986], ["Si", 0.3373, 0.1626, 0.0001], ["Si", 0.4846, 0.487, 0.001], ["Si", 0.6685, 0.8371, 0.9992], ["Si", 0.5052, 0.0029, 0.9986], ["Si", 0.6683, 0.3393, 0.9982], ["Si", 0.8338, 0.6698, 0.9991], ["Si", 0.8334, 0.1675, 0.002], ["C", 0.1671, 0.666, 0.0129], ["C", 0.3317, 0.9939, 0.0114], ["C", 0.1723, 0.1736, 0.0126], ["C", 0.331, 0.5031, 0.0147], ["C", 0.5024, 0.8362, 0.0123], ["C", 0.4997, 0.33, 0.0135], ["C", 0.6607, 0.663, 0.0105], ["C", 0.837, 0.001, 0.0126], ["C", 0.6669, 0.1701, 0.0126], ["C", 0.8325, 0.5045, 0.0133], ["C", 0.9991, 0.8382, 0.0121], ["C", 0.9951, 0.3352, 0.0148], ["Si", 0.1671, 0.6667, 0.0522], ["Si", 0.3331, 0.9983, 0.0517], ["Si", 0.168, 0.1677, 0.0523], ["Si", 0.3331, 0.501, 0.0531], ["Si", 0.5003, 0.834, 0.0519], ["Si", 0.5001, 0.3324, 0.0524], ["Si", 0.6653, 0.6657, 0.0516], ["Si", 0.8341, 0.9996, 0.0522], ["Si", 0.6662, 0.1673, 0.0521], ["Si", 0.8329, 0.5008, 0.0523], ["Si", 0.9997, 0.8344, 0.0518], ["Si", 0.9989, 0.3339, 0.0534], ["C", 0.1667, 0.5, 0.0654], ["C", 0.3333, 0.8333, 0.0654], ["C", 0.1667, 1.0, 0.0654], ["C", 0.3333, 0.3333, 0.0654], ["C", 0.5, 0.6667, 0.0654], ["C", 0.5, 0.1667, 0.0654], ["C", 0.6667, 0.5, 0.0654], ["C", 0.8333, 0.8333, 0.0654], ["C", 0.6667, 1.0, 0.0654], ["C", 0.8333, 0.3333, 0.0654], ["C", 0.0, 0.6667, 0.0654], ["C", 0.0, 0.1667, 0.0654], ["Si", 0.1667, 0.5, 0.1049], ["Si", 0.3333, 0.8333, 0.1049], ["Si", 0.1667, 1.0, 0.1049], ["Si", 0.3333, 0.3333, 0.1049], ["Si", 0.5, 0.6667, 0.1049], ["Si", 0.5, 0.1667, 0.1049], ["Si", 0.6667, 0.5, 0.1049], ["Si", 0.8333, 0.8333, 0.1049], ["Si", 0.6667, 1.0, 0.1049], ["Si", 0.8333, 0.3333, 0.1049], ["Si", 0.0, 0.6667, 0.1049], ["Si", 0.0, 0.1667, 0.1049], ["C", 0.1667, 0.6667, 0.118], ["C", 0.3333, 0.0, 0.118], ["C", 0.1667, 0.1667, 0.118], ["C", 0.3333, 0.5, 0.118], ["C", 0.5, 0.8333, 0.118], ["C", 0.5, 0.3333, 0.118], ["C", 0.6667, 0.6667, 0.118], ["C", 0.8333, 0.0, 0.118], ["C", 0.6667, 0.1667, 0.118], ["C", 0.8333, 0.5, 0.118], ["C", 0.0, 0.8333, 0.118], ["C", 0.0, 0.3333, 0.118], ["Si", 0.1667, 0.6667, 0.1573], ["Si", 0.3333, 0.0, 0.1573], ["Si", 0.1667, 0.1667, 0.1573], ["Si", 0.3333, 0.5, 0.1573], ["Si", 0.5, 0.8333, 0.1573], ["Si", 0.5, 0.3333, 0.1573], ["Si", 0.6667, 0.6667, 0.1573], ["Si", 0.8333, 0.0, 0.1573], ["Si", 0.6667, 0.1667, 0.1573], ["Si", 0.8333, 0.5, 0.1573], ["Si", 0.0, 0.8333, 0.1573], ["Si", 0.0, 0.3333, 0.1573], ["C", 1.0, 0.5, 0.1703], ["C", 0.1667, 0.8333, 0.1703], ["C", 0.0, 0.0, 0.1703], ["C", 0.1667, 0.3333, 0.1703], ["C", 0.3333, 0.6667, 0.1703], ["C", 0.3333, 0.1667, 0.1703], ["C", 0.5, 0.5, 0.1703], ["C", 0.6667, 0.8333, 0.1703], ["C", 0.5, 1.0, 0.1703], ["C", 0.6667, 0.3333, 0.1703], ["C", 0.8333, 0.6667, 0.1703], ["C", 0.8333, 0.1667, 0.1703], ["Si", 1.0, 0.5, 0.2098], ["Si", 0.1667, 0.8333, 0.2098], ["Si", 0.0, 0.0, 0.2098], ["Si", 0.1667, 0.3333, 0.2098], ["Si", 0.3333, 0.6667, 0.2098], ["Si", 0.3333, 0.1667, 0.2098], ["Si", 0.5, 0.5, 0.2098], ["Si", 0.6667, 0.8333, 0.2098], ["Si", 0.5, 1.0, 0.2098], ["Si", 0.6667, 0.3333, 0.2098], ["Si", 0.8333, 0.6667, 0.2098], ["Si", 0.8333, 0.1667, 0.2098], ["C", 0.1667, 0.6667, 0.2229], ["C", 0.3333, 0.0, 0.2229], ["C", 0.1667, 0.1667, 0.2229], ["C", 0.3333, 0.5, 0.2229], ["C", 0.5, 0.8333, 0.2229], ["C", 0.5, 0.3333, 0.2229], ["C", 0.6667, 0.6667, 0.2229], ["C", 0.8333, 0.0, 0.2229], ["C", 0.6667, 0.1667, 0.2229], ["C", 0.8333, 0.5, 0.2229], ["C", 0.0, 0.8333, 0.2229], ["C", 0.0, 0.3333, 0.2229], ["H", 0.1667, 0.6667, 0.2452], ["H", 0.3333, 0.0, 0.2452], ["H", 0.1667, 0.1667, 0.2452], ["H", 0.3333, 0.5, 0.2452], ["H", 0.5, 0.8333, 0.2452], ["H", 0.5, 0.3333, 0.2452], ["H", 0.6667, 0.6667, 0.2452], ["H", 0.8333, 0.0, 0.2452], ["H", 0.6667, 0.1667, 0.2452], ["H", 0.8333, 0.5, 0.2452], ["H", 0.0, 0.8333, 0.2452], ["H", 0.0, 0.3333, 0.2452], ["Hf", 0.8152, 0.7021, 0.76], ["Sr", 0.7257, 0.5223, 0.6343], ["O", 0.5355, 0.9279, 0.9103], ["O", 0.1659, 0.8358, 0.6067], ["O", 0.789, 0.9581, 0.907], ["Hf", 0.3718, 0.2607, 0.7005], ["O", 0.047, 0.5145, 0.9143], ["O", 0.1304, 0.7968, 0.9653], ["O", 0.3103, 0.4792, 0.8131], ["Sr", 0.1633, 0.008, 0.6364], ["O", 0.6698, 0.3527, 0.9649], ["O", 0.7332, 0.5189, 0.7789], ["O", 0.6853, 0.322, 0.606], ["Sr", 0.0116, 0.9689, 0.9181], ["Sr", 0.073, 0.1813, 0.7557], ["O", 0.8353, 0.7252, 0.6047], ["O", 0.1615, 0.1241, 0.7079], ["O", 0.02, 0.4396, 0.8421], ["O", 0.1409, 0.2475, 0.8565], ["Sr", 0.3182, 0.8223, 0.9358], ["O", 0.3746, 0.3223, 0.915], ["O", 0.6889, 0.0999, 0.6706], ["O", 0.3412, 0.1789, 0.6069], ["Sr", 0.1323, 0.6614, 0.6418], ["O", 0.4162, 0.7923, 0.8558], ["O", 0.0417, 0.047, 0.9641], ["O", 0.9855, 0.4967, 0.967], ["O", 0.9992, 0.5099, 0.6054], ["Sr", 0.3744, 0.246, 0.8443], ["Hf", 0.1681, 0.9474, 0.7952], ["Sr", 0.2907, 0.4562, 0.8895], ["Sr", 0.6183, 0.6242, 0.9399], ["O", 0.3448, 0.6667, 0.9653], ["Hf", 0.985, 0.342, 0.9411], ["O", 0.0438, 0.3455, 0.7184], ["Sr", 0.9175, 0.0949, 0.6941], ["O", 0.835, 0.9809, 0.7396], ["O", 0.1454, 0.3271, 0.6074], ["Hf", 0.5163, 0.978, 0.6922], ["O", 0.1594, 0.6518, 0.7031], ["Hf", 0.4768, 0.0101, 0.8448], ["O", 0.7912, 0.2216, 0.92], ["Hf", 0.9657, 0.6387, 0.9364], ["O", 0.4322, 0.0997, 0.8741], ["O", 0.7962, 0.6027, 0.909], ["Hf", 0.7296, 0.6283, 0.8699], ["O", 0.5707, 0.8857, 0.7849], ["Hf", 0.2601, 0.2725, 0.9492], ["O", 0.464, 0.3156, 0.7363], ["Hf", 0.6039, 0.8459, 0.8787], ["Sr", 0.7744, 0.4221, 0.8228], ["O", 0.013, 0.0083, 0.6022], ["O", 0.9726, 0.1984, 0.7985], ["O", 0.2577, 0.8908, 0.8254], ["O", 0.6812, 0.8535, 0.9647], ["Hf", 0.695, 0.0142, 0.939], ["Sr", 0.1517, 0.8725, 0.7168], ["Sr", 0.5436, 0.2252, 0.9255], ["Sr", 0.5159, 0.1624, 0.6382], ["O", 0.5041, 0.9871, 0.6046], ["O", 0.68, 0.0383, 0.8526], ["Hf", 0.6259, 0.8865, 0.7458], ["Sr", 0.3489, 0.4236, 0.6352], ["O", 0.5248, 0.011, 0.9638], ["O", 0.7453, 0.8126, 0.8541], ["Sr", 0.899, 0.2036, 0.8786], ["O", 0.8944, 0.6461, 0.8487], ["O", 0.5052, 0.7938, 0.71], ["O", 0.3393, 0.1542, 0.9653], ["Sr", 0.3308, 0.709, 0.799], ["O", 0.5986, 0.0526, 0.7314], ["O", 0.5023, 0.3586, 0.6664], ["O", 0.6302, 0.6886, 0.749], ["O", 0.3903, 0.861, 0.6579], ["O", 0.3351, 0.6616, 0.6073], ["O", 0.3899, 0.074, 0.692], ["O", 0.1475, 0.3553, 0.9691], ["Sr", 0.788, 0.9598, 0.8137], ["O", 0.8437, 0.1703, 0.9677], ["Sr", 0.6039, 0.6459, 0.6944], ["O", 0.0914, 0.2588, 0.9191], ["Hf", 0.2336, 0.5267, 0.7171], ["O", 0.5391, 0.1689, 0.8163], ["O", 0.8948, 0.6877, 0.7247], ["Sr", 0.1115, 0.6867, 0.8673], ["O", 0.6263, 0.7756, 0.6507], ["O", 0.8952, 0.4888, 0.6619], ["O", 0.8167, 0.0978, 0.6052], ["O", 0.0944, 0.7978, 0.9108], ["Hf", 0.825, 0.9024, 0.6221], ["Sr", 0.4964, 0.1412, 0.7663], ["O", 0.5462, 0.6454, 0.8921], ["Sr", 0.4572, 0.4638, 0.775], ["O", 0.2585, 0.156, 0.7919], ["Hf", 0.1129, 0.3422, 0.8243], ["O", 0.6391, 0.8188, 0.5995], ["O", 0.957, 0.8651, 0.7853], ["O", 0.8398, 0.6743, 0.9646], ["O", 0.3432, 0.4526, 0.694], ["O", 0.5296, 0.5066, 0.6044], ["O", 0.5971, 0.4537, 0.8499], ["Hf", 0.496, 0.8243, 0.6274], ["O", 0.2523, 0.9056, 0.7637], ["Sr", 0.8988, 0.3036, 0.6324], ["Sr", 0.8947, 0.4665, 0.7088], ["O", 0.436, 0.4456, 0.9679], ["O", 0.9327, 0.9502, 0.6575], ["O", 0.2943, 0.5504, 0.7556]]}, "definitions": "The barrier for holes is the channel's valence edge less the insulator's, and that for electrons is the insulator's conduction edge less the channel's. By our own rule, the glass's valence edge passes over one filled level for every 20 anions, which in oxides usually puts it 0.2 to 0.7 eV under the highest, and with nitrogen can put it further. Its conduction edge passes over up to as many empty levels that are spread over fewer than ten atoms.", "run_times": ["r²SCAN and HSE06 on the channel's crystal (8 atoms): 8 s on 16 vCPUs (Intel Xeon).", "melt, quench and vibrations of the glass with PET-MAD, 6 runs (101 atoms): 1,459 to 1,551 s each on 4 vCPUs (AMD EPYC).", "r²SCAN relaxation of the glass in the DFT code, 6 runs (101 atoms): 190 to 636 s each on 16 vCPUs (AMD EPYC, Intel Xeon).", "levels of the glass in the DFT code, once with HSE06 and twice with dielectric-dependent PBE0, 6 runs (101 atoms): 449 to 887 s each on 16 vCPUs (AMD EPYC, Intel Xeon).", "melt and quench of the insulator on the channel with PET-MAD, 10 runs (276 atoms): 640 to 2,003 s each on 16 vCPUs (AMD EPYC, Intel Xeon).", "r²SCAN relaxation of the stack in the DFT code, 10 runs (372 atoms): 292 to 755 s each on 16 vCPUs (AMD EPYC, Intel Xeon)."]}